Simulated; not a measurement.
{"formula": "ZrI2", "space_group": "P2_1/m", "property": "Seebeck coefficient against doping and temperature", "of": {"carriers": "electrons"}, "method": {"name": "Boltzmann equation at a constant relaxation time, on HSE06's bands with spin–orbit coupling, as our own script fitted them to its levels and r²SCAN's", "program": "The DFT code and BoltzTraP2 26.3.1", "known_error": "In our tests on 16 doped crystals with gaps under 1 eV in r²SCAN, it missed 66 measured coefficients by 20 μV/K in the median, and nine in ten by under 70."}, "notes": ["BoltzTraP2 interpolated the bands from 398 k-points that symmetry leaves distinct, and misses further points near the edges by about 1 meV.", "Each mass is that of one parabolic band with as many electrons and the same conductivity or Seebeck coefficient. Those are of the electrons alone, and count the undoped crystal's own among them.", "While one sign of carrier conducts, the coefficient depends on how the relaxation time changes with energy, and not on its length. The second set of values has scattering in proportion to the density of states, which in doped crystals missed measurements by more, nearly always falling short, and sometimes had the wrong sign.", "The highest power factor is sought among the dopings of 10¹⁷ to 10²¹ per cm³ that give the coefficient the carriers' own sign, and leave the Fermi level within 0.5 eV of the gap.", "Doping only moves the Fermi level in the static crystal's bands, which is crude at 10²¹ per cm³. Phonon drag and polarons are left out, and whether the crystal can be so doped or so heated isn't calculated."], "caution": "Some of these results are doubtful; see the notes after them.", "structure": {"cell": {"a": 6.863, "b": 3.75, "c": 15.07, "beta": 95.69}, "sites": [["Zr", "2e", 0.1866, 0.25, 0.497], ["Zr", "2e", 0.6877, 0.25, 0.0034], ["I", "2e", 0.1032, 0.25, 0.1092], ["I", "2e", 0.3877, 0.25, 0.8533], ["I", "2e", 0.5547, 0.25, 0.3908], ["I", "2e", 0.9494, 0.25, 0.6466]], "relaxed_in": "r²SCAN+rVV10", "starting_structure": "a measured one from the Crystallography Open Database"}, "values": {"net_doping_per_cm3": [1e+18, 1e+19, 1e+20, 1e+21], "seebeck_coefficient_microvolt_per_K": {"300 K": [-632, -435, -244, -86], "600 K": [-497, -512, -319, -128], "900 K": [-95, -293, -342, -149]}, "seebeck_coefficient_with_scattering_by_density_of_states_microvolt_per_K": {"300 K": [-572, -375, -185, -66], "600 K": [-267, -473, -288, -129], "900 K": [23, -190, -341, -176]}, "seebeck_coefficient_by_axis_microvolt_per_K": {"best conducting": {"300 K": [-638, -440, -249, -90], "600 K": [-611, -519, -324, -131], "900 K": [-250, -387, -349, -152]}, "second": {"300 K": [-603, -405, -211, -45], "600 K": [-182, -464, -276, -88], "900 K": [206, -6, -290, -109]}, "third": {"300 K": [-656, -459, -279, -92], "600 K": [682, -212, -333, -132], "900 K": [482, 501, -12, -152]}}, "conductivity_over_relaxation_time_1e18_per_ohm_m_s": {"300 K": [0.03, 0.29, 2.9, 26], "600 K": [0.036, 0.26, 2.6, 24], "900 K": [0.34, 0.42, 2.4, 22]}, "conductivity_over_relaxation_time_by_axis_1e18_per_ohm_m_s": {"best conducting": {"300 K": [0.075, 0.75, 7.5, 71], "600 K": [0.09, 0.7, 7.0, 65], "900 K": [0.75, 1.0, 6.4, 60]}, "second": {"300 K": [0.013, 0.13, 1.2, 7.1], "600 K": [0.015, 0.086, 0.82, 5.7], "900 K": [0.18, 0.17, 0.63, 4.7]}, "third": {"300 K": [0.00016, 0.0016, 0.016, 0.22], "600 K": [0.0045, 0.0023, 0.018, 0.18], "900 K": [0.1, 0.063, 0.026, 0.17]}}, "undoped_seebeck_coefficient_microvolt_per_K": {"600 K": -60, "900 K": -66}, "undoped_seebeck_coefficient_with_scattering_by_density_of_states_microvolt_per_K": {"600 K": 224, "900 K": 49}, "undoped_seebeck_coefficient_by_axis_microvolt_per_K": {"best conducting": {"600 K": -358, "900 K": -226}, "second": {"600 K": 329, "900 K": 226}, "third": {"600 K": 663, "900 K": 479}}, "undoped_conductivity_over_relaxation_time_1e18_per_ohm_m_s": {"600 K": 0.025, "900 K": 0.34}, "undoped_conductivity_over_relaxation_time_by_axis_1e18_per_ohm_m_s": {"best conducting": {"600 K": 0.048, "900 K": 0.73}, "second": {"600 K": 0.017, "900 K": 0.19}, "third": {"600 K": 0.011, "900 K": 0.11}}, "undoped_carriers_of_each_sign_per_cm3": {"600 K": 4.9e+17, "900 K": 7.9e+18}, "fermi_level_above_the_conduction_band_bottom_eV": {"300 K": [-0.13, -0.07, 0.0, 0.11], "600 K": [-0.3, -0.19, -0.07, 0.09], "900 K": [-0.35, -0.3, -0.15, 0.06]}, "conductivity_mass_in_electron_masses": {"300 K": [0.95, 0.96, 0.97, 1.1], "600 K": [1.1, 1.1, 1.1, 1.2], "900 K": [1.2, 1.2, 1.2, 1.3]}, "seebeck_mass_in_electron_masses": {"300 K": [2.9, 2.9, 3.0, 3.0], "600 K": [2.8, 2.8, 2.7, 2.4], "900 K": [2.3, 2.3, 2.3, 2.0]}, "highest_power_factor_over_relaxation_time_1e10_W_per_m_K2_s": {"300 K": 23, "600 K": 43, "900 K": 51}, "doping_at_that_power_factor_per_cm3": {"300 K": 4e+20, "600 K": 6e+20, "900 K": 7e+20}, "seebeck_coefficient_at_that_power_factor_microvolt_per_K": {"300 K": -138, "600 K": -175, "900 K": -186}, "gap_of_these_bands_eV": 0.64}, "ground_state": {"method": "r²SCAN+rVV10", "program": "dft", "energy_above_hull_meV_per_atom": 0, "magnetic_order": "none"}, "notes_on_the_results": {"notes": ["The bands are r²SCAN's, corrected by a fit to HSE06's own levels at 48 k-points. Near the edges the fit misses a point that is left out of it by about 12 meV, on average.", "The bands have a gap of 0.64 eV, against a gap of 0.30 eV in r²SCAN with spin–orbit coupling. HSE06 was made self-consistent on a thin k-mesh, which can widen a narrow gap by about 0.05 eV.", "Within 0.3 eV of their bottom, the conduction bands have minima at a point near k = (0.5, 0.15, 0) (2 valleys) and at a point near k = (0.5, 0.15, −0.5) (2 valleys, 0.04 eV higher). Here k is in the reciprocal axes of the conventional cell. Near the valence band's top the fit misses one of HSE06's own levels by 26 meV. Valleys with a barrier of under 15 meV between them count as one.", "The undoped crystal's own electrons and holes change the coefficient by 10 μV/K or more up to 10¹⁸ per cm³ at 600 K and up to 10¹⁹ at 900 K, and the second set's often at heavier doping and lower temperature too. Those values hang on the gap, and on giving electrons and holes the same relaxation time.", "The undoped values hang on the gap, and the coefficient above all on the assumption that electrons and holes have the same relaxation time. At 600 and 900 K the two sets disagree even in its sign, so the bands alone don't settle it. At 300 K the gap is too wide for the sums to give them.", "The values without an axis are for grains of all orientations side by side. In so low a symmetry the axes are the conductivity's principal ones, which are found anew at each doping and temperature. It can conduct under 5% as well along the third as it does at best, so the coefficient there is of little use, and a few carriers of the other sign can set it.", "The remaining notes are on the crystal's structure and ground state.", "In r²SCAN+rVV10, a gap as narrow as this crystal's is often half the real one, or less."]}, "run_times": {"this_property": ["r²SCAN single point, 2 runs (12 atoms): 16 s (24 k-points) and 30 s (100 k-points) on 4 vCPUs (AMD EPYC).", "r²SCAN single point with band energies (12 atoms, 60 k-points, bands at 126 k-points): 21 s on 16 vCPUs (AMD EPYC).", "r²SCAN single point with band energies, 2 runs (12 atoms, 60 k-points): 29 s (bands at 24 k-points) and 29 s (bands at 15 k-points) on 4 vCPUs (AMD EPYC).", "r²SCAN+SOC single point with band energies, 8 runs (12 atoms, 48 k-points): from 31 s (bands at 6 k-points) to 2.2 min (bands at 75 k-points) on 16 vCPUs, summing to 11 min.", "Gaussian-process model of a hybrid's correction to the bands, 4 runs: 2 to 3 s each on 4 vCPUs (AMD EPYC), summing to 9 s.", "HSE06+SOC single point with band energies, 6 runs (12 atoms, 15 k-points, light settings): from 46 s (bands at 6 k-points) to 2.7 min (bands at 9 k-points) on 32 vCPUs, summing to 11 min.", "BoltzTraP2, band interpolation and Boltzmann transport (12 atoms, 8 bands, 398 irreducible k-points): 5 s on 4 vCPUs (AMD EPYC).", "BoltzTraP2, band interpolation and search for valleys (12 atoms, 8 bands, 398 irreducible k-points): 3 s on 4 vCPUs (AMD EPYC).", "Together these used 9.2 vCPU-hours."]}}